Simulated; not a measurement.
{"defect": "a vacancy of Ga", "place": "5.8 Å into the Al₀.₂₅Ga₀.₇₅N from interface 1, the metal face, (0001), of Al₀.₂₅Ga₀.₇₅N under SiO₂", "stack": "SiO₂ on the polar faces of Al₀.₂₅Ga₀.₇₅N", "series": ["the Ga vacancy in a stack of SiO₂ on the polar faces of Al₀.₂₅Ga₀.₇₅N, by its depth at interface 2, the N face, (000-1), of Al₀.₂₅Ga₀.₇₅N under SiO₂"], "model": "The clean cell has 266 atoms and is 11.5 × 11.5 Å in the plane. It repeats 12 Å of Al₀.₂₅Ga₀.₇₅N and 13 Å of amorphous SiO₂, with no vacuum. In the plane the Al₀.₂₅Ga₀.₇₅N has r²SCAN's lattice constant of GaN (a = 3.184 Å). About a quarter of each plane's cations are Al, at random, but its band edges are an ordered alloy's. The film is one small, fully bonded network of about 2.3 g/cm³, which stands in for the glass. Interface 1 has nine Ga–O and three Al–O bonds to the film. Interface 2 has seven N–Si and four N–Ga bonds to the film, with four Ga atoms in the film beside it. Both faces' bonding was chosen by counting electrons, to fill every bond and to offset the crystal's polarisation. The cell has one threefold Al atom and three threefold O atoms. The cell began with the bonds of a model of SiO₂ on the polar faces of GaN. That is one of 48 networks that were annealed by switching bonds under a model of springs, with six H atoms on chosen sorts of site. The learned potential PET-MAD relaxed the lowest, and r²SCAN chose among eight for a low energy, a clean gap, a small field in the channel and a usual density. The cell was aged until 47 anneals and pushes with PET-MAD proposed nothing that r²SCAN put 0.01 eV lower. r²SCAN then relaxed its atoms and its period. A real interface has many local structures, and this is only one.", "method": "Plane-wave PAW DFT in our DFT code, with waves that fade out about a cutoff of 510 eV and end at 561, the one k-point (¼, ¼, ¼) and 0.01 eV of Gaussian smearing. The meta-GGA r²SCAN and the screened hybrid HSE06 each relaxed all the atoms, at a fixed lattice. The learned potential PET-MAD, which knows no charge, relaxed 84 starts near this site and proposed 24 forms. Rough neutral single points, and then the relaxed states' orbitals, suggested which charges could be stable with the Fermi level between about -0.2 and 4.0 eV on HSE06's scale below. No charge past ±4 was tried, nor past ±2 in a cell that differs from the clean one only by an O atom or an added H. r²SCAN relaxed the likeliest forms, and some that were built by rule, with the charge +4, +3, +2, +1, 0, −1, −2 or −3. In each charge that it held, it also relaxed any new form among the lowest two that another learned potential found from those forms and 32 or more distortions. That search had two rounds, whose starts and forms are counted together, repeats included. The second had more and other distortions, and handed up to twice as many forms to r²SCAN. In the end, in the model of the images, one Gaussian and its dipole were replaced, unless that gave a lower energy, by three Gaussian charges of either sign, at the defect's centre and 4 Å above and below it, which add up to its own and are fitted to the far atoms' potential. The forms were then ranked again. HSE06 relaxed the lowest of them and further starts, with the charge +4, +3, +2, +1, 0, −1, −2 or −3. Each charge's lowest state was then solved again, in every functional, with a free spin and a search for lower electronic states. A charge counts only if it stays at the defect. Its periodic images are removed by this study's own solution of Komsa and Pasquarello's model, with a Gaussian charge and a fitted dipole between layers of calculated permittivity, lined up at the far atoms. As a check, HSE06 relaxed each state again in a cell of twice the area, without that search. A layer's band edges are calculated apart, in the same functional on a k-mesh, and lined up by the potential at its inner atoms. They are the bulk material's, and lack a thin layer's confinement, though a monolayer's are those of the lone sheet. A crystal's have r²SCAN's shift from spin–orbit coupling, which nothing else has, and a glass's lie in the tails of its bands. No energy has vibrations or temperature.", "known_errors": "Against 10 measured levels of dangling bonds at Si and SiC under SiO₂, HSE06 was 0.58 eV off on average (28% of the gap). That failed our check, as it did no better between like cases than predicting no change. On Si its +1/0 levels were on average 0.31 eV too low (28%), and its 0/−1 levels 0.13 eV too high (12%). On SiC those of a C adatom over a second-layer C, which may not be the measured centre, were 2.01 eV too high (62%). On the hollow site, which was tried afterwards, its +1/0 level was 0.43 eV too low (13%), and its 0/−1 level 0.92 eV too high (28%). Against 46 measured levels of main-group defects in bulk crystals, placed in the middle of such stacks' channels, HSE06 gave a value for 43, and was 0.13 eV off on average (7% of the gap). That missed our marks, but beat predicting no change between like cases. Against 24 measured levels of transition metals placed likewise, HSE06 was 0.18 eV off on average (13% of the gap). That passed our check. Against 9 measured levels in insulators, which are less surely assigned, HSE06 gave a value for 7, and was 0.54 eV off on average (8% of the insulator's calculated gap), mostly too low. That missed our marks, but beat predicting no change between like cases. Against 36 measured valence offsets at insulators, HSE06 was 0.73 eV off on average (36% of their size), mostly too low. That missed our marks, but beat predicting no change between like cases. HSE06's isotropic hyperfine couplings were a median of 22% from 9 measured ones. That missed our marks, but beat predicting no change between like cases. This stack's HSE06 barrier for holes from Al₀.₂₅Ga₀.₇₅N into amorphous SiO₂, at its (0001) face, is 2.27 eV (70%) under one laboratory's measurement. A 4×4 k-mesh moved r²SCAN's formation energies of seven defects by up to 0.03 eV (about 1%) in a stack on Si that is 12 Å wide, and a Si vacancy's by 0.18 eV (about 5%) in one of 11 Å. The search for forms had one round unless the method says two, and it can miss a lower one, above all in a glass. After one round, a harder search put some charge over 0.1 eV lower in r²SCAN in 18 of 70 random defects, by 0.55 eV on average (19% of those formation energies) and up to 1.3. After two, a third round did so in 8 of 50 others, by 0.47 eV on average (23% of those formation energies) and up to 1.0. A state with fewer than two unpaired electrons had our DFT code's light search for lower electronic states, and its standard one lowered none of 180 such states. In 139 defects, VASP's r²SCAN levels on the same structures differed by 0.02 eV on average (0.8% of the first layer's HSE06 gap).", "notes": ["In HSE06's charge +4, +3 and +2 a neighbouring N has moved into the vacant site and left its own, which makes another defect. So a level between such a charge and another joins two different defects.", "A cell of twice the area moves HSE06's energy of charge +3 by -0.21 eV, so the values aren't converged to better than that.", "HSE06's charge +1 has opposed spins, and is a broken-symmetry state.", "HSE06's charge 0 has opposed spins, and is a broken-symmetry state.", "At a level outside the gap of Al₀.₂₅Ga₀.₇₅N, one of the two charges would in time give its carrier to those bands. It stays at the defect here, since this thin cell's gap is wider or its own atoms hold it.", "In r²SCAN charge 0 has another spin than in HSE06."], "conventions": "Edges, levels and orbitals count from each functional's own valence edge of Al₀.₂₅Ga₀.₇₅N, where that layer comes nearest to the defect. A formation energy has the Fermi level there, and exchanges atoms with α-Ga. A solid element has its r²SCAN structure, a dense k-mesh, and no spin unless it's Cr, Mn, Fe, Co or Ni. A hybrid's energy for a metal is a doubtful zero, as the program often warned there of an unstable state, and its search lowered Co and Ni by 0.1 to 0.3 eV an atom. Atoms keep their numbers in the clean stack. The near atoms' places count from the defect's centre, with z across the layers. Each is at its periodic image nearest that, so a bond may cross the cell's edge. An IAO charge is an atom's charge in our DFT code's intrinsic atomic orbitals. A distortion includes any shift of whole layers against each other, which so small a cell can exaggerate.", "the_site_in_the_clean_stack_in_HSE06": {"atoms": [{"atom": "Ga82", "bonds_angstrom": ["N 1.937", "N 1.943", "N 1.966", "N 1.974"], "bond_angles_degrees": [107.1, 109.7, 109.9, 109.9, 110.0, 110.2], "iao_charge": 0.85}], "distances_between_its_neighbours_angstrom": [3.14, 3.18, 3.2, 3.2, 3.2, 3.23]}, "band_edges_eV": {"HSE06": {"Al₀.₂₅Ga₀.₇₅N": {"valence": 0.0, "conduction": 3.72}, "amorphous SiO₂": {"valence": -0.89, "conduction": 6.58}}, "HISS": {"Al₀.₂₅Ga₀.₇₅N": {"valence": 0.0, "conduction": 4.6}, "amorphous SiO₂": {"valence": -1.17, "conduction": 7.37}}, "TASK": {"Al₀.₂₅Ga₀.₇₅N": {"valence": 0.0, "conduction": 3.68}, "amorphous SiO₂": {"valence": -0.79, "conduction": 7.71}}, "r²SCAN": {"Al₀.₂₅Ga₀.₇₅N": {"valence": 0.0, "conduction": 2.9}, "amorphous SiO₂": {"valence": -0.66, "conduction": 5.71}}, "G₀W₀ from HSE06, in the bulk crystal, on HSE06's scale, with no like correction to the defect's levels": {"known_error": "G₀W₀'s edges aren't shown to be better than the hybrids'. It has no vertex terms or vibrations, its gap of Si is 1.41 eV, or 26% over the 1.12 measured at room temperature, and a start from r²SCAN made seven crystals' gaps 6 to 15% narrower.", "Al₀.₂₅Ga₀.₇₅N": {"valence": -0.83, "conduction": 3.65}}}, "lowest held charges as the Fermi level rises through the gap of Al₀.₂₅Ga₀.₇₅N": {"HSE06": ["+3", "+2", "0", "−1", "−2", "−3"], "HISS": ["+4", "+3", "+2", "0", "−1", "−2", "−3"], "TASK": ["+3", "0", "−1", "−2", "−3"], "r²SCAN": ["+3", "0", "−1", "−2", "−3"]}, "charge_transition_levels": [{"charges": "+4/+3", "eV": {"HSE06": -0.1, "HISS": 0.38, "TASK": -0.63, "r²SCAN": -0.67}, "against Al₀.₂₅Ga₀.₇₅N": {"under the valence edge": ["HSE06", "TASK", "r²SCAN"], "in the gap": ["HISS"]}, "in_HSE06": {"both_charges_can_be_the_lowest": true, "mass_weighted_distortion_angstrom_root_u": 2.5, "from the edges of Al₀.₂₅Ga₀.₇₅N, eV": {"over_valence": -0.1, "under_conduction": 3.82}, "from the edges of amorphous SiO₂, eV": {"over_valence": 0.8, "under_conduction": 6.68}, "at the fixed atoms of charge +4": {"vertical_level_eV": 0.7, "relaxation_energy_eV": 0.8}, "at the fixed atoms of charge +3": {"vertical_level_eV": -0.81, "relaxation_energy_eV": 0.72}, "eV in a cell of twice the area": -0.19}}, {"charges": "+3/+2", "eV": {"HSE06": 0.69, "HISS": 0.88, "TASK": 0.78, "r²SCAN": 0.33}, "against Al₀.₂₅Ga₀.₇₅N": {"in the gap": ["HSE06", "HISS", "TASK", "r²SCAN"]}, "in_HSE06": {"both_charges_can_be_the_lowest": true, "mass_weighted_distortion_angstrom_root_u": 12.8, "note": "The two charges differ in their bonds, so the distortion and any relaxation energy include that rebonding, which may have a barrier.", "from the edges of Al₀.₂₅Ga₀.₇₅N, eV": {"over_valence": 0.69, "under_conduction": 3.03}, "from the edges of amorphous SiO₂, eV": {"over_valence": 1.58, "under_conduction": 5.89}, "at the fixed atoms of charge +3": {"vertical_level_eV": 2.11, "relaxation_energy_eV": 1.43}, "at the fixed atoms of charge +2": {"vertical_level_eV": -0.23, "relaxation_energy_eV": 0.91}, "eV in a cell of twice the area": 0.94}}, {"charges": "+3/0", "eV": {"HSE06": 0.87, "HISS": 0.98, "TASK": 0.42, "r²SCAN": 0.23}, "against Al₀.₂₅Ga₀.₇₅N": {"in the gap": ["HSE06", "HISS", "TASK", "r²SCAN"]}}, {"charges": "+2/+1", "eV": {"HSE06": 1.31, "HISS": 1.15, "TASK": 0.27, "r²SCAN": 0.29}, "against Al₀.₂₅Ga₀.₇₅N": {"in the gap": ["HSE06", "HISS", "TASK", "r²SCAN"]}, "in_HSE06": {"both_charges_can_be_the_lowest": false, "mass_weighted_distortion_angstrom_root_u": 11.3, "note": "The two charges differ in their bonds, so the distortion and any relaxation energy include that rebonding, which may have a barrier.", "from the edges of Al₀.₂₅Ga₀.₇₅N, eV": {"over_valence": 1.31, "under_conduction": 2.41}, "from the edges of amorphous SiO₂, eV": {"over_valence": 2.21, "under_conduction": 5.27}, "at the fixed atoms of charge +2": {"vertical_level_eV": 2.62, "relaxation_energy_eV": 1.3}, "eV in a cell of twice the area": 1.26}}, {"charges": "+2/0", "eV": {"HSE06": 0.95, "HISS": 1.04, "TASK": 0.24, "r²SCAN": 0.19}, "against Al₀.₂₅Ga₀.₇₅N": {"in the gap": ["HSE06", "HISS", "TASK", "r²SCAN"]}, "in_HSE06": {"both_charges_can_be_the_lowest": true, "mass_weighted_distortion_angstrom_root_u": 14.3, "note": "The two charges differ in their bonds, so the distortion and any relaxation energy include that rebonding, which may have a barrier.", "from the edges of Al₀.₂₅Ga₀.₇₅N, eV": {"over_valence": 0.95, "under_conduction": 2.76}, "from the edges of amorphous SiO₂, eV": {"over_valence": 1.85, "under_conduction": 5.62}, "eV in a cell of twice the area": 0.93}}, {"charges": "+1/0", "eV": {"HSE06": 0.6, "HISS": 0.93, "TASK": 0.21, "r²SCAN": 0.09}, "against Al₀.₂₅Ga₀.₇₅N": {"in the gap": ["HSE06", "HISS", "TASK", "r²SCAN"]}, "in_HSE06": {"both_charges_can_be_the_lowest": false, "mass_weighted_distortion_angstrom_root_u": 8.4, "that without the shift of the whole Al₀.₂₅Ga₀.₇₅N against the rest": 7.3, "note": "The two charges differ in their bonds, so the distortion and any relaxation energy include that rebonding, which may have a barrier.", "from the edges of Al₀.₂₅Ga₀.₇₅N, eV": {"over_valence": 0.6, "under_conduction": 3.12}, "from the edges of amorphous SiO₂, eV": {"over_valence": 1.49, "under_conduction": 5.98}, "at the fixed atoms of charge +1": {"vertical_level_eV": 1.2, "relaxation_energy_eV": 0.6}, "eV in a cell of twice the area": 0.61}}, {"charges": "0/−1", "eV": {"HSE06": 1.17, "HISS": 1.65, "TASK": 0.57, "r²SCAN": 0.65}, "against Al₀.₂₅Ga₀.₇₅N": {"in the gap": ["HSE06", "HISS", "TASK", "r²SCAN"]}, "in_HSE06": {"both_charges_can_be_the_lowest": true, "from the edges of Al₀.₂₅Ga₀.₇₅N, eV": {"over_valence": 1.17, "under_conduction": 2.55}, "from the edges of amorphous SiO₂, eV": {"over_valence": 2.06, "under_conduction": 5.41}, "at the fixed atoms of charge 0": {"vertical_level_eV": 1.73, "relaxation_energy_eV": 0.56}, "at the fixed atoms of charge −1": {"vertical_level_eV": 0.48, "relaxation_energy_eV": 0.69}, "eV in a cell of twice the area": 1.17}}, {"charges": "−1/−2", "eV": {"HSE06": 1.89, "HISS": 2.35, "TASK": 1.37, "r²SCAN": 1.4}, "against Al₀.₂₅Ga₀.₇₅N": {"in the gap": ["HSE06", "HISS", "TASK", "r²SCAN"]}, "in_HSE06": {"both_charges_can_be_the_lowest": true, "note": "The two charges differ in their bonds, so the distortion and any relaxation energy include that rebonding, which may have a barrier.", "from the edges of Al₀.₂₅Ga₀.₇₅N, eV": {"over_valence": 1.89, "under_conduction": 1.83}, "from the edges of amorphous SiO₂, eV": {"over_valence": 2.78, "under_conduction": 4.69}, "at the fixed atoms of charge −1": {"vertical_level_eV": 2.54, "relaxation_energy_eV": 0.66}, "at the fixed atoms of charge −2": {"vertical_level_eV": 1.26, "relaxation_energy_eV": 0.63}, "eV in a cell of twice the area": 1.85}}, {"charges": "−2/−3", "eV": {"HSE06": 2.37, "HISS": 2.84, "TASK": 1.83, "r²SCAN": 1.89}, "against Al₀.₂₅Ga₀.₇₅N": {"in the gap": ["HSE06", "HISS", "TASK", "r²SCAN"]}, "in_HSE06": {"both_charges_can_be_the_lowest": true, "from the edges of Al₀.₂₅Ga₀.₇₅N, eV": {"over_valence": 2.37, "under_conduction": 1.34}, "from the edges of amorphous SiO₂, eV": {"over_valence": 3.27, "under_conduction": 4.2}, "at the fixed atoms of charge −2": {"vertical_level_eV": 3.1, "relaxation_energy_eV": 0.72}, "at the fixed atoms of charge −3": {"vertical_level_eV": 1.75, "relaxation_energy_eV": 0.62}, "eV in a cell of twice the area": 2.35}}], "U = E(q+1) + E(q−1) − 2E(q), in eV, by q": {"+3": {"HSE06": 0.78, "HISS": 0.5, "TASK": 1.41, "r²SCAN": 0.99}, "+2": {"HSE06": 0.63, "HISS": 0.27, "TASK": -0.51, "r²SCAN": -0.04}, "+1": {"HSE06": -0.72, "HISS": -0.22, "TASK": -0.06, "r²SCAN": -0.2}, "0": {"HSE06": 0.57, "HISS": 0.72, "TASK": 0.37, "r²SCAN": 0.56}, "−1": {"HSE06": 0.72, "HISS": 0.7, "TASK": 0.79, "r²SCAN": 0.75}, "−2": {"HSE06": 0.49, "HISS": 0.5, "TASK": 0.46, "r²SCAN": 0.49}}, "charge_states": [{"charge": "+4", "formation_energy_eV": {"HSE06": 5.12, "HISS": 4.22, "r²SCAN": 7.33}, "in_HSE06": {"net_spin_moment_mu_B": 1, "atoms": [{"atom": "N61", "bonds_angstrom": {"N75": 1.108}, "iao_charge": 0.14, "iao_charge_in_the_clean_stack": -0.86}, {"atom": "N75", "bonds_angstrom": {"N61": 1.108}, "iao_charge": -0.04, "iao_charge_in_the_clean_stack": -0.85}, {"atom": "N97", "bonds_angstrom": {"Al106": 1.897, "Ga111": 1.943, "Ga120": 1.946}, "bond_angles_degrees": [114.0, 117.9, 118.6], "iao_charge": -0.64, "iao_charge_in_the_clean_stack": -0.91}, {"atom": "N66", "bonds_angstrom": {"Al81": 1.851, "Al84": 1.852, "Al51": 1.86}, "bond_angles_degrees": [112.3, 112.5, 114.3], "iao_charge": -1.06, "iao_charge_in_the_clean_stack": -1.01}, {"atom": "Ga46", "bonds_angstrom": {"N32": 1.873, "N37": 1.899, "N31": 1.9, "N1": 2.273}, "bond_angles_degrees": [87.8, 88.5, 91.7, 118.1, 118.9, 123.0], "iao_charge": 0.89, "iao_charge_in_the_clean_stack": 0.85}, {"atom": "Ga60", "bonds_angstrom": {"N44": 1.876, "N45": 1.884, "N37": 1.888}, "bond_angles_degrees": [118.1, 119.9, 121.3], "iao_charge": 0.89, "iao_charge_in_the_clean_stack": 0.85}, {"atom": "Ga76", "bonds_angstrom": {"N91": 1.854, "N62": 1.865, "N69": 1.877}, "bond_angles_degrees": [116.2, 118.8, 119.2], "iao_charge": 0.91, "iao_charge_in_the_clean_stack": 0.86}, {"atom": "Ga77", "bonds_angstrom": {"N92": 1.87, "N64": 1.872, "N72": 1.874}, "bond_angles_degrees": [114.0, 119.2, 120.2], "iao_charge": 0.91, "iao_charge_in_the_clean_stack": 0.85}], "distances_across_the_defect_angstrom": {"N61–N75": 1.11, "N61–N66": 2.4, "N61–N97": 2.71, "N75–N66": 3.0, "N75–N97": 3.07, "N97–N66": 3.67}, "new_bonds_angstrom": {"N1–Ga46": 2.27, "Al22–O216": 2.06, "N61–N75": 1.11}, "broken_bonds_angstrom": {"Ga46–N61": 3.36, "Ga60–N75": 2.81, "N61–Ga76": 3.3, "N61–Ga77": 3.65, "N75–Ga89": 2.5, "N75–Ga90": 2.45}, "largest_move_of_a_host_atom_angstrom": {"within 5 Å": 1.81, "beyond": 0.3}, "hirshfeld_spins": {"N97": 0.72}, "hyperfine_couplings_MHz": [{"atom": "N97", "isotope": "N-14", "isotropic": 28.5, "principal_values": [-9.9, -9.4, 104.9]}, {"atom": "Ga111", "isotope": "Ga-69", "isotropic": -103.1, "principal_values": [-104.3, -103.1, -101.9]}, {"atom": "Al106", "isotope": "Al-27", "isotropic": -30.2, "principal_values": [-31.4, -30.9, -28.3]}, {"atom": "N126", "isotope": "N-14", "isotropic": 5.8, "principal_values": [2.7, 2.8, 11.8]}], "localised_orbitals": [{"eV": -1.2, "spin": "up", "filling": 1.0, "share_on_the_near_atoms": 0.54, "largest_shares": {"N66": 0.39}}, {"eV": -1.2, "spin": "down", "filling": 1.0, "share_on_the_near_atoms": 0.48, "largest_shares": {"N66": 0.35}}, {"eV": 0.65, "spin": "down", "filling": 0.0, "share_on_the_near_atoms": 0.79, "largest_shares": {"N97": 0.59}}, {"eV": 1.46, "spin": "up", "filling": 0.0, "share_on_the_near_atoms": 0.74, "largest_shares": {"N61": 0.26, "N75": 0.16, "Ga76": 0.1, "Ga77": 0.06}}, {"eV": 1.47, "spin": "down", "filling": 0.0, "share_on_the_near_atoms": 0.74, "largest_shares": {"N61": 0.26, "N75": 0.16, "Ga76": 0.1, "Ga77": 0.06}}], "included_correction_for_periodic_images_eV": 1.74, "near_atoms_angstrom": {"N61": [-0.36, 0.18, -0.39], "N75": [-1.35, -0.31, -0.44], "N66": [1.44, -1.38, -0.75], "N97": [0.0, 0.09, 2.29], "Ga111": [1.35, -1.3, 2.47], "Al81": [0.91, -3.02, -0.07], "Al84": [3.05, -0.81, -0.03], "Al51": [1.37, -1.32, -2.6], "Ga120": [-1.8, -0.49, 2.73], "Al106": [0.48, 1.88, 2.7], "N37": [0.09, -0.12, -3.42], "Ga89": [-2.29, -2.56, 0.11], "Ga77": [2.53, 2.35, 0.14], "Ga90": [-3.35, 0.98, 0.13], "Ga76": [-1.15, 3.33, 0.17], "Ga60": [-1.73, -0.58, -3.21], "N91": [-0.85, 3.02, 1.97], "Ga46": [0.48, 1.73, -3.25], "N72": [3.54, 0.96, -0.61], "N92": [2.17, 2.34, 1.98], "N69": [-2.67, 2.57, -0.63], "N45": [-3.08, 0.74, -3.19], "N31": [-0.87, 3.06, -3.18], "N32": [2.27, 2.28, -3.23], "N44": [-2.27, -2.37, -3.3], "N64": [2.59, 4.07, -0.6], "N62": [-0.51, 4.89, -0.61], "N1": [0.39, 1.86, -5.52]}}, "change of HSE06's formation energy in a cell of twice the area, eV": -0.13, "higher_forms_without_the_electronic_search": {"r²SCAN": [{"eV_higher": 0.22, "net_spin_moment_mu_B": 1, "new_bonds_angstrom": {"Al22–O216": 2.2, "N61–N75": 1.36, "N75–N97": 1.3}, "broken_bonds_angstrom": {"Ga60–N75": 4.04, "N75–Ga89": 3.92, "N75–Ga90": 3.61, "N97–Ga120": 2.58}}]}}, {"charge": "+3", "formation_energy_eV": {"HSE06": 5.02, "HISS": 4.6, "r²SCAN": 6.67}, "in_HSE06": {"net_spin_moment_mu_B": 0, "atoms": [{"atom": "N61", "bonds_angstrom": {"N75": 1.121}, "iao_charge": 0.15, "iao_charge_in_the_clean_stack": -0.86}, {"atom": "N75", "bonds_angstrom": {"N61": 1.121}, "iao_charge": -0.1, "iao_charge_in_the_clean_stack": -0.85}, {"atom": "N97", "bonds_angstrom": {"Al106": 1.83, "Ga120": 1.888, "Ga111": 1.889}, "bond_angles_degrees": [110.6, 114.8, 115.1], "iao_charge": -0.94, "iao_charge_in_the_clean_stack": -0.91}, {"atom": "N66", "bonds_angstrom": {"Al51": 1.84, "Al81": 1.842, "Al84": 1.843}, "bond_angles_degrees": [112.4, 113.6, 115.3], "iao_charge": -1.07, "iao_charge_in_the_clean_stack": -1.01}, {"atom": "Ga46", "bonds_angstrom": {"N32": 1.874, "N37": 1.898, "N31": 1.9, "N1": 2.296}, "bond_angles_degrees": [87.3, 88.0, 91.0, 118.0, 119.0, 122.9], "iao_charge": 0.89, "iao_charge_in_the_clean_stack": 0.85}, {"atom": "Ga60", "bonds_angstrom": {"N44": 1.88, "N45": 1.886, "N37": 1.891}, "bond_angles_degrees": [117.2, 118.9, 120.8], "iao_charge": 0.89, "iao_charge_in_the_clean_stack": 0.85}, {"atom": "Ga76", "bonds_angstrom": {"N91": 1.846, "N62": 1.869, "N69": 1.88}, "bond_angles_degrees": [115.9, 118.9, 119.2], "iao_charge": 0.92, "iao_charge_in_the_clean_stack": 0.86}, {"atom": "Ga77", "bonds_angstrom": {"N92": 1.862, "N72": 1.877, "N64": 1.878}, "bond_angles_degrees": [113.8, 119.5, 119.9], "iao_charge": 0.91, "iao_charge_in_the_clean_stack": 0.85}], "distances_across_the_defect_angstrom": {"N61–N75": 1.12, "N61–N97": 2.44, "N61–N66": 2.49, "N75–N97": 3.02, "N75–N66": 3.06, "N97–N66": 3.55}, "new_bonds_angstrom": {"N1–Ga46": 2.3, "Al22–O216": 2.09, "N61–N75": 1.12}, "broken_bonds_angstrom": {"Ga46–N61": 3.45, "Ga60–N75": 2.59, "N61–Ga76": 3.3, "N61–Ga77": 3.73, "N75–Ga89": 2.41, "N75–Ga90": 2.44}, "largest_move_of_a_host_atom_angstrom": {"within 5 Å": 1.9, "beyond": 0.28}, "localised_orbitals": [{"eV": -0.72, "spin": "both", "filling": 1.0, "share_on_the_near_atoms": 0.44, "largest_shares": {"N66": 0.32, "H156": 0.07}}, {"eV": -0.35, "spin": "both", "filling": 1.0, "share_on_the_near_atoms": 0.35, "largest_shares": {"N97": 0.26, "H155": 0.19, "N135": 0.11, "O260": 0.05}}, {"eV": 1.88, "spin": "both", "filling": 0.0, "share_on_the_near_atoms": 0.71, "largest_shares": {"N61": 0.25, "N75": 0.15, "Ga76": 0.12, "Ga77": 0.07}}, {"eV": 2.4, "spin": "both", "filling": 0.0, "share_on_the_near_atoms": 0.8, "largest_shares": {"N61": 0.33, "N75": 0.21, "Ga60": 0.07}}, {"eV": 2.68, "spin": "both", "filling": 0.0, "share_on_the_near_atoms": 0.62, "largest_shares": {"N61": 0.18, "Ga77": 0.13, "N75": 0.11, "Ga76": 0.07}}], "included_correction_for_periodic_images_eV": 0.82, "near_atoms_angstrom": {"N61": [-0.45, 0.14, -0.3], "N75": [-1.42, -0.38, -0.54], "N97": [-0.02, 0.11, 2.1], "N66": [1.45, -1.4, -0.76], "Ga111": [1.27, -1.23, 2.43], "Al81": [0.9, -3.01, -0.06], "Al84": [3.04, -0.81, -0.02], "Ga120": [-1.73, -0.46, 2.67], "Al51": [1.37, -1.32, -2.6], "Al106": [0.45, 1.8, 2.64], "N37": [0.08, -0.12, -3.41], "Ga89": [-2.29, -2.54, 0.11], "Ga77": [2.52, 2.35, 0.15], "Ga90": [-3.34, 0.97, 0.13], "Ga76": [-1.16, 3.32, 0.17], "Ga60": [-1.73, -0.57, -3.1], "Ga46": [0.47, 1.73, -3.23], "N72": [3.54, 0.96, -0.61], "N91": [-0.86, 3.04, 1.97], "N92": [2.16, 2.34, 1.98], "N69": [-2.68, 2.57, -0.63], "N45": [-3.08, 0.74, -3.18], "N31": [-0.88, 3.06, -3.17], "N32": [2.26, 2.28, -3.23], "N44": [-2.27, -2.36, -3.29], "N64": [2.58, 4.06, -0.6], "N62": [-0.51, 4.89, -0.61], "N1": [0.39, 1.86, -5.52]}}, "change of HSE06's formation energy in a cell of twice the area, eV": -0.21, "higher_forms_without_the_electronic_search": {"HSE06": [{"eV_higher": 0.04, "net_spin_moment_mu_B": 0, "new_bonds_angstrom": {"Al22–O216": 2.09, "N61–N75": 1.12}, "broken_bonds_angstrom": {"Ga46–N61": 2.66, "Ga60–N75": 3.45, "N61–Ga76": 2.46, "N61–Ga77": 2.38, "N75–Ga89": 3.78, "N75–Ga90": 3.3}}], "r²SCAN": [{"eV_higher": 0.07, "net_spin_moment_mu_B": 0, "new_bonds_angstrom": {"Al22–O216": 2.13, "N61–N75": 1.15}, "broken_bonds_angstrom": {"Ga46–N61": 2.53, "Ga60–N75": 3.49, "N61–Ga76": 2.36, "N75–Ga89": 3.8, "N75–Ga90": 3.33}}, {"eV_higher": 0.16, "net_spin_moment_mu_B": 0, "new_bonds_angstrom": {"N61–N75": 1.36, "N75–N97": 1.36}, "broken_bonds_angstrom": {"Ga60–N75": 3.88, "N75–Ga89": 3.73, "N75–Ga90": 3.25}}, {"eV_higher": 0.27, "net_spin_moment_mu_B": 0, "new_bonds_angstrom": {"Al22–O216": 2.27, "N61–N75": 1.36, "N61–N97": 1.36}, "broken_bonds_angstrom": {"Ga46–N61": 3.89, "N61–Ga76": 3.19, "N61–Ga77": 3.68}}]}}, {"charge": "+2", "formation_energy_eV": {"HSE06": 5.71, "HISS": 5.48, "r²SCAN": 6.99}, "in_HSE06": {"net_spin_moment_mu_B": 1, "atoms": [{"atom": "N61", "bonds_angstrom": {"N75": 1.428, "Ga76": 2.011, "Ga77": 2.029, "Ga46": 2.112}, "bond_angles_degrees": [99.7, 100.5, 103.3, 107.4, 120.3, 123.5], "iao_charge": -0.52, "iao_charge_in_the_clean_stack": -0.86}, {"atom": "N75", "bonds_angstrom": {"N61": 1.428, "N97": 1.434}, "bond_angles_degrees": [117.8], "iao_charge": -0.05, "iao_charge_in_the_clean_stack": -0.85}, {"atom": "N97", "bonds_angstrom": {"N75": 1.434, "Al106": 1.964, "Ga120": 2.059, "Ga111": 2.08}, "bond_angles_degrees": [100.2, 106.2, 107.6, 107.8, 112.5, 121.2], "iao_charge": -0.56, "iao_charge_in_the_clean_stack": -0.91}, {"atom": "N66", "bonds_angstrom": {"Al81": 1.815, "Al51": 1.826, "Al84": 1.827}, "bond_angles_degrees": [111.7, 114.2, 116.7], "iao_charge": -1.12, "iao_charge_in_the_clean_stack": -1.01}, {"atom": "Ga60", "bonds_angstrom": {"N37": 1.879, "N44": 1.883, "N45": 1.885}, "bond_angles_degrees": [117.4, 120.2, 120.3], "iao_charge": 0.9, "iao_charge_in_the_clean_stack": 0.85}, {"atom": "Ga89", "bonds_angstrom": {"N73": 1.87, "N104": 1.875, "N63": 1.88}, "bond_angles_degrees": [114.2, 118.6, 120.1], "iao_charge": 0.9, "iao_charge_in_the_clean_stack": 0.85}, {"atom": "Ga90", "bonds_angstrom": {"N105": 1.856, "N69": 1.86, "N74": 1.883}, "bond_angles_degrees": [114.4, 115.7, 118.5], "iao_charge": 0.89, "iao_charge_in_the_clean_stack": 0.86}], "distances_across_the_defect_angstrom": {"N61–N75": 1.43, "N75–N97": 1.43, "N61–N97": 2.45, "N75–N66": 2.88, "N61–N66": 3.27, "N97–N66": 3.34}, "new_bonds_angstrom": {"N61–N75": 1.43, "N75–N97": 1.43}, "broken_bonds_angstrom": {"Ga60–N75": 3.82, "N75–Ga89": 3.69, "N75–Ga90": 3.01}, "largest_move_of_a_host_atom_angstrom": {"within 5 Å": 2.01, "beyond": 0.17}, "hirshfeld_spins": {"N75": 0.6, "N61": 0.1}, "hyperfine_couplings_MHz": [{"atom": "Ga111", "isotope": "Ga-69", "isotropic": 209.0, "principal_values": [194.8, 195.1, 237.1]}, {"atom": "Ga76", "isotope": "Ga-69", "isotropic": 187.2, "principal_values": [174.7, 176.3, 210.6]}, {"atom": "N75", "isotope": "N-14", "isotropic": 53.1, "principal_values": [14.3, 14.3, 130.7]}, {"atom": "N61", "isotope": "N-14", "isotropic": 0.3, "principal_values": [-4.9, -4.0, 9.6]}], "localised_orbitals": [{"eV": -0.35, "spin": "up", "filling": 1.0, "share_on_the_near_atoms": 0.73, "largest_shares": {"N66": 0.44, "N75": 0.07}}, {"eV": -0.22, "spin": "down", "filling": 1.0, "share_on_the_near_atoms": 0.78, "largest_shares": {"N66": 0.61}}, {"eV": 0.04, "spin": "up", "filling": 1.0, "share_on_the_near_atoms": 0.81, "largest_shares": {"N75": 0.3, "N66": 0.18, "N61": 0.1, "N97": 0.09}}, {"eV": 2.42, "spin": "up", "filling": 0.0, "share_on_the_near_atoms": 0.59, "largest_shares": {"Ga89": 0.21, "Ga90": 0.15, "Ga60": 0.12, "N75": 0.06}}, {"eV": 2.43, "spin": "down", "filling": 0.0, "share_on_the_near_atoms": 0.6, "largest_shares": {"Ga89": 0.19, "Ga90": 0.16, "Ga60": 0.11, "N75": 0.08}}, {"eV": 2.86, "spin": "down", "filling": 0.0, "share_on_the_near_atoms": 0.84, "largest_shares": {"N75": 0.46, "N61": 0.08}}], "included_correction_for_periodic_images_eV": 0.42, "near_atoms_angstrom": {"N75": [-0.34, 0.52, 0.3], "N61": [0.33, 1.59, -0.37], "N97": [-0.02, 0.29, 1.68], "N66": [1.51, -1.44, -0.72], "Ga111": [1.32, -1.19, 2.26], "Ga46": [0.41, 1.63, -2.48], "Ga77": [2.21, 2.2, 0.09], "Ga120": [-1.74, -0.41, 2.56], "Al81": [0.92, -3.04, -0.08], "Al51": [1.37, -1.35, -2.54], "Al84": [3.09, -0.82, -0.06], "Ga76": [-0.93, 3.1, 0.08], "N37": [0.07, -0.12, -3.27], "Al106": [0.48, 1.95, 2.61], "Ga90": [-3.31, 1.0, 0.1], "Ga89": [-2.28, -2.61, 0.08], "Ga60": [-1.73, -0.6, -3.07], "N104": [-2.24, -2.19, 1.9], "N105": [-3.11, 0.79, 1.94], "N63": [-0.85, -3.6, -0.65], "N69": [-2.67, 2.59, -0.61], "N45": [-3.08, 0.72, -3.14], "N44": [-2.27, -2.39, -3.27], "N73": [-4.0, -2.78, -0.64], "N74": [-4.9, 0.27, -0.6]}}, "change of HSE06's formation energy in a cell of twice the area, eV": 0.04, "higher_forms_without_the_electronic_search": {"r²SCAN": [{"eV_higher": 0.1, "net_spin_moment_mu_B": 1, "new_bonds_angstrom": {"N61–N75": 1.45, "N61–N97": 1.46}, "broken_bonds_angstrom": {"Ga46–N61": 3.79, "N61–Ga76": 2.96, "N61–Ga77": 3.61}}, {"eV_higher": 0.23, "net_spin_moment_mu_B": 1, "new_bonds_angstrom": {"N61–N75": 1.16}, "broken_bonds_angstrom": {"Ga46–N61": 3.28, "Ga60–N75": 2.42, "N61–Ga76": 3.18, "N61–Ga77": 3.61}}, {"eV_higher": 0.31, "net_spin_moment_mu_B": 1, "new_bonds_angstrom": {"N61–N75": 1.36, "N75–N97": 1.29}, "broken_bonds_angstrom": {"Ga60–N75": 3.65, "N75–Ga89": 3.63, "N75–Ga90": 3.39, "N97–Ga120": 2.7}}, {"eV_higher": 0.41, "net_spin_moment_mu_B": 1, "new_bonds_angstrom": {"N61–N75": 1.24}, "broken_bonds_angstrom": {"N61–Ga77": 3.36, "N75–Ga89": 3.31}}]}}, {"charge": "+1", "formation_energy_eV": {"HSE06": 7.02, "HISS": 6.63, "r²SCAN": 7.28}, "in_HSE06": {"net_spin_moment_mu_B": 0, "atoms": [{"atom": "N61", "bonds_angstrom": {"Ga77": 1.933, "Ga76": 1.941, "Ga46": 1.951}, "bond_angles_degrees": [115.1, 115.2, 115.9], "iao_charge": -0.57, "iao_charge_in_the_clean_stack": -0.86}, {"atom": "N75", "bonds_angstrom": {"Ga89": 1.927, "Ga90": 1.941, "Ga60": 1.944}, "bond_angles_degrees": [114.7, 115.5, 116.1], "iao_charge": -0.57, "iao_charge_in_the_clean_stack": -0.85}, {"atom": "N97", "bonds_angstrom": {"Al106": 1.909, "Ga111": 1.936, "Ga120": 1.956}, "bond_angles_degrees": [114.2, 117.6, 118.6], "iao_charge": -0.63, "iao_charge_in_the_clean_stack": -0.91}, {"atom": "N66", "bonds_angstrom": {"Al81": 1.915, "Al84": 1.918, "Al51": 1.928}, "bond_angles_degrees": [114.4, 115.9, 117.9], "iao_charge": -0.72, "iao_charge_in_the_clean_stack": -1.01}], "distances_across_the_defect_angstrom": {"N61–N97": 3.53, "N61–N75": 3.58, "N61–N66": 3.61, "N75–N66": 3.64, "N75–N97": 3.65, "N97–N66": 3.69}, "largest_move_of_a_host_atom_angstrom": {"within 5 Å": 0.28, "beyond": 0.1}, "hirshfeld_spins": {"N75": -0.76, "N61": -0.76, "N66": 0.74, "N97": 0.73}, "localised_orbitals": [{"eV": 1.27, "spin": "down", "filling": 0.0, "share_on_the_near_atoms": 0.8, "largest_shares": {"N66": 0.38, "N97": 0.3}}, {"eV": 1.45, "spin": "up", "filling": 0.0, "share_on_the_near_atoms": 0.83, "largest_shares": {"N75": 0.37, "N61": 0.33}}, {"eV": 1.69, "spin": "down", "filling": 0.0, "share_on_the_near_atoms": 0.81, "largest_shares": {"N97": 0.39, "N66": 0.32}}], "included_correction_for_periodic_images_eV": 0.13, "near_atoms_angstrom": {"N61": [0.49, 1.99, -0.7], "N75": [-1.99, -0.59, -0.74], "N97": [0.01, 0.09, 2.24], "N66": [1.53, -1.47, -0.74], "Ga111": [1.35, -1.29, 2.44], "Ga46": [0.45, 1.75, -2.64], "Ga77": [2.25, 2.28, 0.05], "Al81": [0.86, -3.11, -0.03], "Ga76": [-0.92, 3.09, 0.04], "Ga90": [-3.14, 0.79, 0.01], "Ga89": [-2.24, -2.34, 0.02], "Ga60": [-1.75, -0.54, -2.67], "Al51": [1.34, -1.29, -2.65], "Al84": [3.15, -0.76, 0.01], "Ga120": [-1.81, -0.49, 2.65], "N37": [0.05, -0.06, -3.26], "Al106": [0.48, 1.89, 2.66]}}, "change of HSE06's formation energy in a cell of twice the area, eV": -0.02, "higher_forms_without_the_electronic_search": {"HSE06": [{"eV_higher": 0.05, "net_spin_moment_mu_B": 4}], "r²SCAN": [{"eV_higher": 0.04, "net_spin_moment_mu_B": 4}, {"eV_higher": 0.09, "net_spin_moment_mu_B": 0, "new_bonds_angstrom": {"N61–N75": 1.24, "N97–Ga142": 2.2}, "broken_bonds_angstrom": {"N61–Ga77": 3.37, "N75–Ga89": 3.33, "Ga142–O154": 3.05}}, {"eV_higher": 0.26, "net_spin_moment_mu_B": 0, "new_bonds_angstrom": {"Ga60–Ga89": 2.85, "N61–N75": 1.37, "N75–N97": 1.38}, "broken_bonds_angstrom": {"Ga60–N75": 3.47, "N75–Ga89": 3.44, "N75–Ga90": 3.1}}, {"eV_higher": 0.32, "net_spin_moment_mu_B": 0, "new_bonds_angstrom": {"N61–N75": 1.16}, "broken_bonds_angstrom": {"Ga46–N61": 3.08, "Ga60–N75": 2.39, "N61–Ga76": 3.11, "N61–Ga77": 3.51, "N75–Ga90": 2.36}}, {"eV_higher": 0.51, "net_spin_moment_mu_B": 2, "new_bonds_angstrom": {"N61–N75": 1.44, "N75–N97": 1.45}, "broken_bonds_angstrom": {"Ga60–N75": 3.54, "N75–Ga89": 3.48, "N75–Ga90": 2.88}}, {"eV_higher": 0.78, "net_spin_moment_mu_B": 2, "new_bonds_angstrom": {"N61–N75": 1.27, "N97–Ga142": 2.16}, "broken_bonds_angstrom": {"N61–Ga77": 3.26, "N75–Ga89": 3.13, "Ga142–O154": 3.06}}, {"eV_higher": 1.39, "net_spin_moment_mu_B": 0, "broken_bonds_angstrom": {"Ga142–O154": 2.87}}, {"eV_higher": 1.63, "net_spin_moment_mu_B": 0, "new_bonds_angstrom": {"N66–Ga111": 2.04, "N96–Al141": 2.16, "N97–N126": 1.61}, "broken_bonds_angstrom": {"Ga111–N126": 2.53}}]}}, {"charge": "0", "formation_energy_eV": {"HSE06": 7.62, "HISS": 7.55, "r²SCAN": 7.37}, "in_HSE06": {"net_spin_moment_mu_B": 1, "atoms": [{"atom": "N61", "bonds_angstrom": {"Ga77": 1.933, "Ga46": 1.941, "Ga76": 1.942}, "bond_angles_degrees": [115.3, 115.5, 116.0], "iao_charge": -0.58, "iao_charge_in_the_clean_stack": -0.86}, {"atom": "N75", "bonds_angstrom": {"Ga89": 1.93, "Ga60": 1.935, "Ga90": 1.944}, "bond_angles_degrees": [115.4, 115.5, 116.0], "iao_charge": -0.58, "iao_charge_in_the_clean_stack": -0.85}, {"atom": "N97", "bonds_angstrom": {"Al106": 1.848, "Ga111": 1.9, "Ga120": 1.918, "Ga142": 2.221}, "bond_angles_degrees": [83.8, 83.9, 85.7, 116.3, 120.1, 120.8], "iao_charge": -0.97, "iao_charge_in_the_clean_stack": -0.91}, {"atom": "N66", "bonds_angstrom": {"Al81": 1.914, "Al51": 1.917, "Al84": 1.917}, "bond_angles_degrees": [115.0, 116.5, 117.2], "iao_charge": -0.72, "iao_charge_in_the_clean_stack": -1.01}, {"atom": "Ga142", "bonds_angstrom": {"N135": 1.914, "N126": 1.926, "N121": 1.928, "N97": 2.221}, "bond_angles_degrees": [87.4, 87.9, 89.4, 117.9, 120.1, 121.7], "iao_charge": 0.95, "iao_charge_in_the_clean_stack": 0.99}, {"atom": "O154", "bonds_angstrom": {"Si178": 1.622, "Al144": 1.774}, "bond_angles_degrees": [140.1], "iao_charge": -0.93, "iao_charge_in_the_clean_stack": -0.86}], "distances_across_the_defect_angstrom": {"N61–N75": 3.6, "N61–N66": 3.62, "N61–N97": 3.65, "N75–N66": 3.65, "N75–N97": 3.75, "N97–N66": 3.79}, "new_bonds_angstrom": {"N97–Ga142": 2.22}, "broken_bonds_angstrom": {"Ga142–O154": 3.08}, "largest_move_of_a_host_atom_angstrom": {"within 5 Å": 0.54, "beyond": 0.47}, "hirshfeld_spins": {"N75": 0.76, "N61": 0.76, "N66": -0.73}, "hyperfine_couplings_MHz": [{"atom": "N61", "isotope": "N-14", "isotropic": 34.4, "principal_values": [-4.9, -4.5, 112.5]}, {"atom": "N75", "isotope": "N-14", "isotropic": 33.9, "principal_values": [-5.3, -5.0, 112.1]}, {"atom": "N66", "isotope": "N-14", "isotropic": -25.3, "principal_values": [-101.0, 12.3, 12.6]}, {"atom": "N64", "isotope": "N-14", "isotropic": 4.9, "principal_values": [2.5, 2.9, 9.4]}], "localised_orbitals": [{"eV": 1.72, "spin": "up", "filling": 0.0, "share_on_the_near_atoms": 0.82, "largest_shares": {"N66": 0.69}}, {"eV": 1.73, "spin": "down", "filling": 0.0, "share_on_the_near_atoms": 0.82, "largest_shares": {"N75": 0.38, "N61": 0.31}}, {"eV": 2.13, "spin": "down", "filling": 0.0, "share_on_the_near_atoms": 0.83, "largest_shares": {"N61": 0.4, "N75": 0.33}}], "included_correction_for_periodic_images_eV": -0.03, "near_atoms_angstrom": {"N61": [0.46, 2.01, -0.73], "N66": [1.5, -1.46, -0.76], "N75": [-2.05, -0.58, -0.76], "N97": [-0.04, 0.1, 2.33], "Ga111": [1.29, -1.25, 2.45], "Ga120": [-1.86, -0.48, 2.54], "Ga77": [2.21, 2.29, 0.03], "Al106": [0.42, 1.87, 2.56], "Al84": [3.11, -0.75, 0.0], "Al81": [0.82, -3.09, -0.03], "Ga46": [0.42, 1.76, -2.65], "Al51": [1.31, -1.29, -2.66], "Ga76": [-0.96, 3.11, 0.01], "Ga60": [-1.79, -0.53, -2.68], "Ga89": [-2.28, -2.34, -0.01], "N37": [0.02, -0.05, -3.28], "Ga90": [-3.19, 0.81, -0.02], "Ga142": [-0.03, 0.06, 4.55], "N126": [1.3, -1.33, 4.44], "N135": [-1.87, -0.46, 4.53], "N121": [0.45, 1.92, 4.51], "Al144": [2.88, -0.69, 5.26], "O154": [2.03, -0.42, 6.8], "Si178": [2.11, -0.85, 8.36]}}, "change of HSE06's formation energy in a cell of twice the area, eV": -0.01, "higher_forms_without_the_electronic_search": {"HSE06": [{"eV_higher": 0.01, "net_spin_moment_mu_B": 3, "new_bonds_angstrom": {"N97–Ga142": 2.24}, "broken_bonds_angstrom": {"Ga142–O154": 3.06}}], "r²SCAN": [{"eV_higher": 0.02, "net_spin_moment_mu_B": 1, "new_bonds_angstrom": {"N97–Ga142": 2.28}, "broken_bonds_angstrom": {"Ga142–O154": 3.03}}]}}, {"charge": "−1", "formation_energy_eV": {"HSE06": 8.79, "HISS": 9.2, "r²SCAN": 8.02}, "in_HSE06": {"net_spin_moment_mu_B": 2, "atoms": [{"atom": "N61", "bonds_angstrom": {"Ga77": 1.928, "Ga46": 1.932, "Ga76": 1.936}, "bond_angles_degrees": [114.9, 116.2, 116.4], "iao_charge": -0.58, "iao_charge_in_the_clean_stack": -0.86}, {"atom": "N75", "bonds_angstrom": {"Ga89": 1.926, "Ga60": 1.928, "Ga90": 1.937}, "bond_angles_degrees": [115.0, 116.2, 116.2], "iao_charge": -0.58, "iao_charge_in_the_clean_stack": -0.85}, {"atom": "N97", "bonds_angstrom": {"Al106": 1.841, "Ga111": 1.902, "Ga120": 1.913, "Ga142": 2.139}, "bond_angles_degrees": [85.2, 85.7, 87.9, 116.8, 120.3, 121.6], "iao_charge": -0.97, "iao_charge_in_the_clean_stack": -0.91}, {"atom": "N66", "bonds_angstrom": {"Al51": 1.826, "Al81": 1.831, "Al84": 1.833}, "bond_angles_degrees": [112.7, 113.8, 115.2], "iao_charge": -1.1, "iao_charge_in_the_clean_stack": -1.01}, {"atom": "Ga142", "bonds_angstrom": {"N135": 1.917, "N126": 1.923, "N121": 1.935, "N97": 2.139}, "bond_angles_degrees": [88.6, 88.7, 90.7, 118.7, 119.4, 121.8], "iao_charge": 0.94, "iao_charge_in_the_clean_stack": 0.99}, {"atom": "O154", "bonds_angstrom": {"Si178": 1.617, "Al144": 1.773}, "bond_angles_degrees": [143.0], "iao_charge": -0.93, "iao_charge_in_the_clean_stack": -0.86}], "distances_across_the_defect_angstrom": {"N61–N66": 3.54, "N75–N66": 3.57, "N61–N75": 3.6, "N61–N97": 3.67, "N97–N66": 3.73, "N75–N97": 3.76}, "new_bonds_angstrom": {"N97–Ga142": 2.14}, "broken_bonds_angstrom": {"Ga142–O154": 3.13}, "largest_move_of_a_host_atom_angstrom": {"within 5 Å": 0.59, "beyond": 0.48}, "hirshfeld_spins": {"N61": 0.76, "N75": 0.76}, "hyperfine_couplings_MHz": [{"atom": "N61", "isotope": "N-14", "isotropic": 18.2, "principal_values": [-1.3, -1.2, 57.2]}, {"atom": "N75", "isotope": "N-14", "isotropic": 18.0, "principal_values": [-1.5, -1.4, 57.0]}, {"atom": "N66", "isotope": "N-14", "isotropic": 3.5, "principal_values": [1.7, 2.0, 6.8]}, {"atom": "N64", "isotope": "N-14", "isotropic": 2.6, "principal_values": [1.6, 1.6, 4.7]}], "localised_orbitals": [{"eV": 0.46, "spin": "up", "filling": 1.0, "share_on_the_near_atoms": 0.36, "largest_shares": {"N66": 0.2, "H155": 0.17, "N97": 0.09, "N135": 0.09}}, {"eV": 0.63, "spin": "up", "filling": 1.0, "share_on_the_near_atoms": 0.62, "largest_shares": {"N66": 0.42, "N97": 0.12}}, {"eV": 0.79, "spin": "down", "filling": 1.0, "share_on_the_near_atoms": 0.71, "largest_shares": {"N66": 0.5, "N97": 0.1}}, {"eV": 2.32, "spin": "down", "filling": 0.0, "share_on_the_near_atoms": 0.83, "largest_shares": {"N75": 0.37, "N61": 0.3}}, {"eV": 2.64, "spin": "down", "filling": 0.0, "share_on_the_near_atoms": 0.83, "largest_shares": {"N61": 0.4, "N75": 0.33}}], "included_correction_for_periodic_images_eV": 0.15, "near_atoms_angstrom": {"N66": [1.42, -1.4, -0.73], "N61": [0.45, 2.01, -0.73], "N75": [-2.05, -0.58, -0.76], "N97": [-0.06, 0.09, 2.36], "Ga111": [1.28, -1.26, 2.39], "Al84": [3.02, -0.8, -0.05], "Al81": [0.85, -3.01, -0.08], "Al51": [1.3, -1.29, -2.55], "Ga77": [2.21, 2.27, 0.02], "Al106": [0.4, 1.86, 2.54], "Ga120": [-1.88, -0.5, 2.52], "Ga46": [0.42, 1.74, -2.64], "Ga76": [-0.97, 3.1, 0.01], "Ga60": [-1.77, -0.53, -2.67], "Ga89": [-2.27, -2.35, -0.02], "N37": [0.02, -0.06, -3.28], "Ga90": [-3.19, 0.8, -0.03], "Ga142": [-0.04, 0.03, 4.5], "N126": [1.29, -1.34, 4.4], "N121": [0.42, 1.91, 4.5], "N135": [-1.89, -0.48, 4.52], "Al144": [2.87, -0.71, 5.24], "O154": [2.03, -0.49, 6.79], "Si178": [2.12, -0.84, 8.36]}}, "change of HSE06's formation energy in a cell of twice the area, eV": -0.01, "higher_forms_without_the_electronic_search": {"r²SCAN": [{"eV_higher": 0.77, "net_spin_moment_mu_B": 0, "new_bonds_angstrom": {"N97–Ga142": 2.15}, "broken_bonds_angstrom": {"Ga142–O154": 3.1}}]}}, {"charge": "−2", "formation_energy_eV": {"HSE06": 10.68, "HISS": 11.55, "r²SCAN": 9.42}, "in_HSE06": {"net_spin_moment_mu_B": 1, "atoms": [{"atom": "N61", "bonds_angstrom": {"Ga77": 1.924, "Ga46": 1.928, "Ga76": 1.932}, "bond_angles_degrees": [115.0, 115.7, 117.7], "iao_charge": -0.57, "iao_charge_in_the_clean_stack": -0.86}, {"atom": "N75", "bonds_angstrom": {"Ga60": 1.854, "Ga89": 1.859, "Ga90": 1.859}, "bond_angles_degrees": [111.1, 112.8, 113.8], "iao_charge": -0.92, "iao_charge_in_the_clean_stack": -0.85}, {"atom": "N97", "bonds_angstrom": {"Al106": 1.835, "Ga111": 1.899, "Ga120": 1.912, "Ga142": 2.096}, "bond_angles_degrees": [86.3, 86.8, 88.8, 117.1, 121.0, 121.3], "iao_charge": -0.97, "iao_charge_in_the_clean_stack": -0.91}, {"atom": "N66", "bonds_angstrom": {"Al84": 1.816, "Al51": 1.818, "Al81": 1.822}, "bond_angles_degrees": [112.8, 114.7, 117.0], "iao_charge": -1.12, "iao_charge_in_the_clean_stack": -1.01}, {"atom": "Ga137", "bonds_angstrom": {"N124": 1.881, "N121": 1.89, "N132": 1.898}, "bond_angles_degrees": [111.8, 112.8, 121.2], "iao_charge": 0.98, "iao_charge_in_the_clean_stack": 0.98}, {"atom": "O151", "bonds_angstrom": {"Si191": 1.607, "Ga140": 1.874}, "bond_angles_degrees": [136.8], "iao_charge": -0.86, "iao_charge_in_the_clean_stack": -0.82}, {"atom": "Ga142", "bonds_angstrom": {"N135": 1.911, "N126": 1.922, "N121": 1.937, "N97": 2.096}, "bond_angles_degrees": [89.0, 89.0, 91.8, 118.7, 119.5, 121.8], "iao_charge": 0.93, "iao_charge_in_the_clean_stack": 0.99}, {"atom": "O154", "bonds_angstrom": {"Si178": 1.611, "Al144": 1.769}, "bond_angles_degrees": [148.1], "iao_charge": -0.94, "iao_charge_in_the_clean_stack": -0.86}], "distances_across_the_defect_angstrom": {"N61–N75": 3.49, "N75–N66": 3.51, "N61–N66": 3.59, "N75–N97": 3.64, "N61–N97": 3.67, "N97–N66": 3.75}, "new_bonds_angstrom": {"N97–Ga142": 2.1}, "broken_bonds_angstrom": {"Ga137–O151": 2.68, "Ga142–O154": 3.21}, "largest_move_of_a_host_atom_angstrom": {"within 5 Å": 0.65, "beyond": 0.67}, "hirshfeld_spins": {"N61": 0.76}, "hyperfine_couplings_MHz": [{"atom": "N61", "isotope": "N-14", "isotropic": 37.7, "principal_values": [-1.6, -1.5, 116.1]}, {"atom": "Ga46", "isotope": "Ga-69", "isotropic": -104.1, "principal_values": [-110.1, -105.8, -96.3]}, {"atom": "Ga77", "isotope": "Ga-69", "isotropic": -104.9, "principal_values": [-106.3, -105.9, -102.5]}, {"atom": "Ga76", "isotope": "Ga-69", "isotropic": -97.8, "principal_values": [-99.6, -98.4, -95.4]}], "localised_orbitals": [{"eV": 1.09, "spin": "up", "filling": 1.0, "share_on_the_near_atoms": 0.7, "largest_shares": {"N66": 0.38, "N75": 0.14, "N97": 0.08}}, {"eV": 1.12, "spin": "down", "filling": 1.0, "share_on_the_near_atoms": 0.69, "largest_shares": {"N66": 0.36, "N75": 0.13, "N97": 0.1}}, {"eV": 1.45, "spin": "up", "filling": 1.0, "share_on_the_near_atoms": 0.78, "largest_shares": {"N75": 0.46, "N66": 0.21}}, {"eV": 1.52, "spin": "down", "filling": 1.0, "share_on_the_near_atoms": 0.79, "largest_shares": {"N75": 0.45, "N66": 0.22}}, {"eV": 2.95, "spin": "down", "filling": 0.0, "share_on_the_near_atoms": 0.83, "largest_shares": {"N61": 0.69}}], "included_correction_for_periodic_images_eV": 0.56, "near_atoms_angstrom": {"N75": [-1.94, -0.54, -0.7], "N66": [1.45, -1.43, -0.73], "N61": [0.44, 2.01, -0.72], "N97": [-0.07, 0.07, 2.35], "Ga111": [1.27, -1.27, 2.35], "Al51": [1.29, -1.29, -2.54], "Al84": [3.03, -0.82, -0.06], "Al81": [0.84, -3.02, -0.09], "Al106": [0.37, 1.85, 2.51], "Ga120": [-1.89, -0.51, 2.46], "Ga77": [2.2, 2.26, 0.02], "Ga60": [-1.8, -0.53, -2.55], "Ga46": [0.4, 1.72, -2.63], "Ga89": [-2.26, -2.26, -0.06], "Ga90": [-3.15, 0.73, -0.07], "Ga76": [-1.0, 3.09, -0.01], "N37": [0.01, -0.07, -3.28], "Ga142": [-0.07, 0.01, 4.45], "N126": [1.28, -1.36, 4.37], "N121": [0.39, 1.89, 4.47], "N135": [-1.91, -0.49, 4.49], "N132": [3.4, 0.96, 4.54], "Ga137": [2.17, 2.37, 4.86], "Al144": [2.85, -0.76, 5.22], "N124": [2.55, 4.14, 4.34], "O154": [2.02, -0.7, 6.78], "Ga140": [4.29, 4.52, 5.13], "O151": [3.75, 3.58, 6.66], "Si178": [2.12, -0.82, 8.39], "Si191": [3.84, 3.78, 8.25]}}, "change of HSE06's formation energy in a cell of twice the area, eV": -0.04, "higher_forms_without_the_electronic_search": {"r²SCAN": [{"eV_higher": 0.03, "net_spin_moment_mu_B": 1, "new_bonds_angstrom": {"N97–Ga142": 2.1}, "broken_bonds_angstrom": {"Ga137–O151": 2.53, "Ga142–O154": 3.17}}, {"eV_higher": 0.47, "net_spin_moment_mu_B": 1, "new_bonds_angstrom": {"N61–Al106": 2.11, "N97–Ga142": 2.12}, "broken_bonds_angstrom": {"Al106–N121": 3.09, "Ga137–O151": 2.77, "Ga142–O154": 3.3}}]}}, {"charge": "−3", "formation_energy_eV": {"HSE06": 13.05, "HISS": 14.4, "r²SCAN": 11.31}, "in_HSE06": {"net_spin_moment_mu_B": 0, "atoms": [{"atom": "N61", "bonds_angstrom": {"Ga77": 1.845, "Ga76": 1.851, "Ga46": 1.852}, "bond_angles_degrees": [111.9, 112.5, 116.5], "iao_charge": -0.92, "iao_charge_in_the_clean_stack": -0.86}, {"atom": "N75", "bonds_angstrom": {"Ga89": 1.844, "Ga60": 1.847, "Ga90": 1.852}, "bond_angles_degrees": [112.4, 112.9, 115.9], "iao_charge": -0.92, "iao_charge_in_the_clean_stack": -0.85}, {"atom": "N97", "bonds_angstrom": {"Al106": 1.837, "Ga111": 1.894, "Ga120": 1.904, "Ga142": 2.062}, "bond_angles_degrees": [87.3, 88.5, 89.7, 118.0, 120.8, 121.0], "iao_charge": -0.97, "iao_charge_in_the_clean_stack": -0.91}, {"atom": "N66", "bonds_angstrom": {"Al84": 1.811, "Al81": 1.812, "Al51": 1.813}, "bond_angles_degrees": [113.7, 114.3, 118.5], "iao_charge": -1.12, "iao_charge_in_the_clean_stack": -1.01}, {"atom": "Ga137", "bonds_angstrom": {"N121": 1.876, "N124": 1.879, "N132": 1.894}, "bond_angles_degrees": [113.4, 114.5, 121.6], "iao_charge": 0.97, "iao_charge_in_the_clean_stack": 0.98}, {"atom": "O151", "bonds_angstrom": {"Si191": 1.596, "Ga140": 1.863}, "bond_angles_degrees": [139.2], "iao_charge": -0.87, "iao_charge_in_the_clean_stack": -0.82}, {"atom": "Ga142", "bonds_angstrom": {"N135": 1.913, "N126": 1.924, "N121": 1.93, "N97": 2.062}, "bond_angles_degrees": [89.4, 89.5, 92.2, 118.4, 119.7, 122.0], "iao_charge": 0.93, "iao_charge_in_the_clean_stack": 0.99}, {"atom": "O154", "bonds_angstrom": {"Si178": 1.606, "Al144": 1.772}, "bond_angles_degrees": [149.8], "iao_charge": -0.94, "iao_charge_in_the_clean_stack": -0.86}], "distances_across_the_defect_angstrom": {"N61–N75": 3.46, "N61–N66": 3.54, "N75–N66": 3.56, "N61–N97": 3.58, "N75–N97": 3.65, "N97–N66": 3.77}, "new_bonds_angstrom": {"N97–Ga142": 2.06}, "broken_bonds_angstrom": {"Ga137–O151": 2.8, "Ga142–O154": 3.27}, "largest_move_of_a_host_atom_angstrom": {"within 5 Å": 0.68, "beyond": 0.75}, "localised_orbitals": [{"eV": 1.48, "spin": "both", "filling": 1.0, "share_on_the_near_atoms": 0.7, "largest_shares": {"N66": 0.3, "N75": 0.11, "N61": 0.1, "N97": 0.1}}, {"eV": 1.89, "spin": "both", "filling": 1.0, "share_on_the_near_atoms": 0.8, "largest_shares": {"N66": 0.26, "N61": 0.22, "N75": 0.21}}, {"eV": 2.02, "spin": "both", "filling": 1.0, "share_on_the_near_atoms": 0.79, "largest_shares": {"N75": 0.32, "N61": 0.3, "N66": 0.07}}], "included_correction_for_periodic_images_eV": 1.19, "near_atoms_angstrom": {"N61": [0.41, 1.92, -0.65], "N75": [-1.99, -0.57, -0.7], "N66": [1.46, -1.46, -0.73], "N97": [-0.08, 0.05, 2.35], "Ga111": [1.27, -1.28, 2.33], "Ga46": [0.4, 1.73, -2.5], "Al106": [0.36, 1.83, 2.44], "Ga77": [2.11, 2.25, -0.01], "Al51": [1.28, -1.29, -2.53], "Al84": [3.02, -0.81, -0.07], "Ga120": [-1.9, -0.52, 2.43], "Ga60": [-1.79, -0.53, -2.54], "Al81": [0.84, -3.04, -0.09], "Ga76": [-0.93, 3.04, -0.04], "Ga89": [-2.27, -2.27, -0.07], "Ga90": [-3.15, 0.74, -0.08], "N37": [0.01, -0.06, -3.27], "Ga142": [-0.08, 0.0, 4.41], "N126": [1.28, -1.36, 4.36], "N121": [0.36, 1.88, 4.44], "N135": [-1.92, -0.5, 4.48], "N132": [3.4, 0.95, 4.53], "Ga137": [2.15, 2.35, 4.79], "Al144": [2.85, -0.77, 5.21], "N124": [2.55, 4.13, 4.34], "O154": [2.04, -0.75, 6.78], "Ga140": [4.29, 4.52, 5.12], "O151": [3.79, 3.62, 6.67], "Si178": [2.13, -0.81, 8.39], "Si191": [3.86, 3.81, 8.26]}}, "change of HSE06's formation energy in a cell of twice the area, eV": -0.07, "higher_forms_without_the_electronic_search": {"HSE06": [{"eV_higher": 0.36, "net_spin_moment_mu_B": 0, "new_bonds_angstrom": {"N61–Al106": 2.06, "N97–Ga142": 2.08}, "broken_bonds_angstrom": {"Al106–N121": 3.15, "Ga137–O151": 2.83, "Ga142–O154": 3.33}}], "r²SCAN": [{"eV_higher": 0.33, "net_spin_moment_mu_B": 0, "new_bonds_angstrom": {"N61–Al106": 2.06, "N97–Ga142": 2.08}, "broken_bonds_angstrom": {"Al106–N121": 3.18, "Ga137–O151": 2.8, "Ga142–O154": 3.33}}]}}], "agreement_of_the_functionals": {"formation_energies_of_one_sign": "8 of 8"}, "run_times": ["r²SCAN relaxation in our DFT code, 20 runs (265 to 266 atoms): 43 to 1,040 s each on 16 vCPUs (AMD EPYC, AMD EPYC 9755, Intel Xeon, Intel Xeon 6975P-C).", "search of the defect's forms with the learned potential PET-MAD, 2 runs (265 atoms): 297 to 494 s each on 16 vCPUs (AMD EPYC).", "r²SCAN single point with a search for lower states in our DFT code (266 atoms): 146 s on 16 vCPUs (AMD EPYC).", "r²SCAN rough single points on the proposed forms in our DFT code, 3 runs (265 atoms): 146 to 250 s each on 16 vCPUs (Intel Xeon, Intel Xeon 6975P-C).", "relaxations with a learned potential, and not DFT, 16 runs (265 atoms): 4 to 17 s each on one shared H100.", "r²SCAN relaxation in our DFT code, 27 runs (265 to 266 atoms): 13 to 32 s each on one H100.", "r²SCAN single point with a search for lower states in our DFT code, 8 runs (265 atoms): 16 to 43 s each on one H100.", "HSE06 relaxation in our DFT code, 22 runs (265 to 531 atoms): 20 to 114 s each on one H100.", "HSE06 single point with a search for lower states in our DFT code (266 atoms): 35 s on one H200.", "HSE06 single point with a search for lower states in our DFT code, 20 runs (265 atoms): 38 to 191 s each on one H100.", "HISS single point with a search for lower states in our DFT code, 9 runs (265 to 266 atoms): 53 to 117 s each on one H100.", "TASK single point with a search for lower states in our DFT code, 8 runs (265 atoms): 13 to 33 s each on one H100.", "TASK single point with a search for lower states in our DFT code (266 atoms): 122 s on 16 vCPUs (AMD EPYC).", "HSE06 relaxation in our DFT code (532 atoms): 41 s on one H200."]}